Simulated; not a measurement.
{"formula": "CaIrSn", "space_group": "P4/nmm", "property": "orbital make-up of the electronic states", "method": {"name": "r²SCAN, with Löwdin's projections of the states", "program": "our DFT code", "known_error": "In our tests on 61 crystals, our DFT code and VASP agreed within 0.05 eV on a centre and 1 point on a share nine times in ten, but another choice of orbitals often changes a share by 10 to 60% of itself, and typically moves a centre by 0.1 eV, or by 0.3 for an early metal's d and 0.7 for a metal's p."}, "notes": ["Our DFT code projects the states on free atoms' orbitals, made orthogonal by Löwdin's method, and our own script averages over energy, so counts and shares are approximate.", "A shell's centre is the mean energy of the middle 80% of its filled states, over all its element's atoms, and its marks are the means around their 10% and 90% points. Its count includes its share of the bonds, so a formally empty shell has one too.", "Energies are from the Fermi level, and states are counted down to −12 eV, or −17 for Sn 5s and Sn 5p. A shell may have gaps between its marks, so its centre is a mean and needn't be a level. Weight in a distant band can pull a mark far out, and the centre too.", "Densities of states are of both spins, and are converged to about 5%, except beside narrow peaks and in dips. Those at the Fermi level are averaged over about 0.1 eV, so beside a steep edge they take in its tail.", "The rest of the states lies in shells that aren't named, such as most elements' outer s, or in no orbital, as between the atoms. Most metals' empty p shells aren't projected on, so their neighbours' counts and shares take in part of that weight.", "The empty d shell of Ca is projected on for the shares, and not for the counts.", "The d shell of Ca is wide enough to take in part of the neighbours' states, so its weight at the Fermi level can be too high.", "These states are calculated without spin–orbit coupling, which would split Ir 5d and Sn 5p."], "structure": {"origin_choice": 2, "cell": {"a": 4.421, "c": 7.093}, "sites": [["Ca", "2c", 0.25, 0.25, 0.306], ["Ir", "2a", 0.75, 0.25, 0], ["Sn", "2c", 0.25, 0.25, 0.7849]], "relaxed_in": "r²SCAN", "starting_structure": "a calculated one from the Alexandria database"}, "values": {"filled_shells": {"Ir 5d": {"electrons_per_atom": 8.3, "centre_eV": -2.79, "lower_mark_eV": -4.7, "upper_mark_eV": -1.4}, "Sn 5s": {"electrons_per_atom": 1.6, "centre_eV": -7.98, "lower_mark_eV": -9.4, "upper_mark_eV": -3.1}, "Sn 5p": {"electrons_per_atom": 3.3, "centre_eV": -3.11, "lower_mark_eV": -5.1, "upper_mark_eV": -0.7}}, "states_at_the_fermi_level_per_eV_per_atom": 0.46, "mean_states_per_eV_per_atom_in_ranges_from_the_fermi_level": {"−1.5 to 0 eV": 0.39, "−0.3 to 0 eV": 0.49, "0 to 0.3 eV": 0.47, "0 to 1.5 eV": 0.6}, "shares_at_the_fermi_level_percent": {"Ca 3d": 32, "Sn 5p": 28, "Ir 5d": 25, "Sn 5s": 1, "the rest": 13}, "states_at_the_fermi_level_per_eV_per_atom_of_its_element": {"Ca 3d": 0.44, "Ir 5d": 0.34, "Sn 5s": 0.017, "Sn 5p": 0.39}}, "ground_state": {"method": "r²SCAN", "program": "our DFT code", "energy_above_hull_meV_per_atom": 27, "magnetic_order": "none"}, "notes_on_the_results": {"notes": ["Within 1.5 eV of the Fermi level the density of states, per eV and atom and averaged over about 0.1 eV, is highest (0.91) at the lower end of that range. Within 1.5 eV of the Fermi level it is lowest (0.24) at −0.65 eV.", "The remaining notes are on the crystal's structure and ground state.", "Another structure of this formula, one from OQMD in space group Pnma, lies 26 meV per atom below the crystal."]}, "run_times": {"this_property": ["Our DFT code, r²SCAN single point with density of states, 2 runs (6 atoms, 320 k-points, 2,250-point k-mesh for the density of states): 42 to 52 s each on 4 vCPUs (Intel Xeon).", "Of these, the runs added for the analysis of the shells (methods run: r²SCAN) used 3.5 vCPU-minutes.", "Of these, the runs added for the analysis of the Fermi level (methods run: r²SCAN) used 2.8 vCPU-minutes.", "A calculation may also rest on runs that weren't added for it."]}}